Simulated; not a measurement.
{"formula": "CsMn(CN)3", "space_group": "Fm-3m", "property": "relaxed structure and formation energy", "method": {"name": "r²SCAN", "program": "dft", "known_error": "On magnetic metals in our tests, it missed measured formation enthalpies by 0.08 eV per atom and volumes by 2% on average. Its competing phases and elements may have used any of our builds. Put on one zero, their energies agreed within 0.13 meV per atom in nine of ten, but about one magnetic run in fifty ended in another state."}, "notes": ["A learned potential took the relaxation's first steps, and DFT finished it. No distortion of lower symmetry was looked for, except any that an order of spins or orbitals brings, so the crystal may be unstable against one.", "The hull is built from a list of measured and predicted phases of these elements, in the same method. Most of those were relaxed by a learned potential and then loosely by DFT, which in a few left the potential's cell as it was.", "In our tests the cohesive energies of 22 transition metals missed by 0.4 eV per atom on average, and a compound carries its elements' errors in proportion.", "The states at the Fermi level are averaged over about 0.1 eV.", "A label such as Mn1 counts that element's sites, in the structure's order.", "Without a U, r²SCAN can turn an insulating salt or complex with moments into a metal.", "r²SCAN can give a metal moments that are too large, or that the real one lacks, and can choose the wrong order."], "caution": "Some of these results are doubtful; see the notes after them.", "values": {"formation_energy_eV_per_atom": -0.237, "energy_above_hull_meV_per_atom": 95, "cohesive_energy_eV_per_atom": 5.38, "band_gap_eV": 0.0, "states_at_fermi_level_per_eV_per_atom": 0.2, "unenhanced_sommerfeld_coefficient_mJ_per_K2_per_mol_of_atoms": 0.46, "density_g_per_cm3": 3.48, "volume_Å3_per_atom": 15.88, "magnetic_order": "ferromagnetic", "kind_of_order_is_decided_in_this_method": true, "net_moment_μB_per_formula_unit": 1.0, "dimensions_of_bonding": 3, "is_polar": false, "nearest_neighbours_Å": {"C–N": 1.17, "Mn–C": 1.91, "Mn–N": 1.94, "Cs–N": 3.6}, "neighbours": {"Cs": "12 N at 3.60 Å and 12 C at 3.60 Å", "Mn1": "6 C at 1.91 Å [MnC₆ octahedron]", "Mn2": "6 N at 1.94 Å [MnN₆ octahedron]", "C": "1 N at 1.17 Å, 1 Mn at 1.91 Å (N–C–Mn 180°) and 4 Cs at 3.60 Å", "N": "1 C at 1.17 Å, 1 Mn at 1.94 Å (C–N–Mn 180°) and 4 Cs at 3.60 Å"}, "lowest_mixture_of_other_formulas": [{"formula": "MnCN2", "space_group": "P6_3/mmc", "share_of_atoms": 0.5, "formation_energy_eV_per_atom": -0.31, "structure_is_from": "our own calculations"}, {"formula": "Cs2CN2", "space_group": "C2/m", "share_of_atoms": 0.312, "formation_energy_eV_per_atom": -0.566, "structure_is_from": "the Materials Project"}, {"formula": "C", "share_of_atoms": 0.188}], "energy_above_that_mixture_meV_per_atom": 95}, "measured": ["Measured at 293 K: a = 10.606 Å (Inorganic Chemistry, 2010; COD 4314775). The relaxed volume is 14.8% smaller. In the measured cell, the relaxed fractional coordinates put every atom within 0.15 Å of its measured place. One Mn atom's 6 nearest N in the measured crystal lie at a mean of 2.19 Å, and in the relaxed one the same atoms lie at a mean of 1.94 Å. Either the calculation or the measurement may be at fault, since published coordinates are often much less sure than the cell.", "Measured: volume 18.64 Å³/atom (293 K, diffraction)."], "structure": {"cell": {"a": 10.053}, "sites": [["Cs", "8c", 0.25, 0.25, 0.25], ["Mn", "4a", 0, 0, 0], ["Mn", "4b", 0.5, 0.5, 0.5], ["C", "24e", 0.1902, 0, 0], ["N", "24e", 0.3071, 0, 0]], "relaxed_in": "r²SCAN", "before_relaxation": {"source": "a measured one from the Crystallography Open Database", "space_group": "Fm-3m", "cell": {"a": 10.606}, "sites": [["Cs", "8c", 0.25, 0.25, 0.25], ["Mn", "4a", 0, 0, 0], ["Mn", "4b", 0.5, 0.5, 0.5], ["C", "24e", 0.1821, 0, 0], ["N", "24e", 0.2936, 0, 0]]}}, "notes_on_the_results": {"notes": ["Its volume ends 15% smaller than in the measured structure from which it began, which is beyond the usual error.", "An atom of Mn has a shortest bond of 1.94 Å, against 2.19 in the starting structure. So it may have ended in a lower spin state than the real crystal's, and then the structure, moments and gap aren't the real one's.", "Without a learned potential's first steps, DFT ends in a similar structure, which isn't clearly lower.", "The formation energy is relative to bcc Cs, antiferromagnetic δ-Mn (lower in r²SCAN than its usual form), graphite and N₂ molecules.", "The MnCN₂ in the mixture lies 6 meV per atom below a measured form, which is in space group R-3m (COD 1100721).", "Another structure of this formula, a measured one (COD 4314775) in space group Fm-3m too, lies 2 meV per atom above the crystal, which counts as a tie, and its volume is about 17% larger.", "The relaxed crystal is itself among the listed phases, one from the Materials Project, and the Materials Project or the COD lists a sample in its space group.", "Its electrons could fill whole bands, but these overlap the next by at least 0.85 eV."]}, "run_times": {"relaxation_and_ground_state": ["r²SCAN single point, 15 runs (16 atoms, spin-polarised): from 14 s to 38 s (both of those: 4×4×4 k-mesh, light settings) on 4 vCPUs (AMD EPYC), summing to 5.8 min.", "r²SCAN single point, 6 runs (spin-polarised): from 13 s (16 atoms, 7×7×7 k-mesh) to 24 s (32 atoms, 108 k-points, light settings) on 16 vCPUs (AMD EPYC), summing to 1.7 min.", "r²SCAN relaxation, 7 runs (spin-polarised): from 19 s (16 atoms, 6×6×6 k-mesh, 2 steps) to 2.4 min (32 atoms, 32 k-points, 6 steps) on 16 vCPUs (AMD EPYC), summing to 6.2 min.", "r²SCAN single point, 7 runs (16 atoms, light settings): from 9 s (6×6×6 k-mesh) to 17 s (4×4×4 k-mesh, spin-polarised) on 4 vCPUs (AMD EPYC), summing to 91 s.", "r²SCAN single point, 19 runs (spin-polarised): from 8 s (16 atoms, 200 k-points, light settings) to 33 s (32 atoms, 150 k-points) on 16 vCPUs (AMD EPYC), summing to 5.5 min.", "r²SCAN relaxation, 12 runs (spin-polarised): from 14 s (32 atoms, 36 k-points, 5 steps) to 38 s (32 atoms, 64 k-points, 9 steps) on 16 vCPUs (AMD EPYC), summing to 4.2 min.", "r²SCAN single point with band energies, 2 runs (16 atoms, 7×7×7 k-mesh, spin-polarised): 12 s (bands at 6 k-points) and 19 s (bands at 90 k-points) on 16 vCPUs (AMD EPYC).", "Together these used 5.4 vCPU-hours."]}}